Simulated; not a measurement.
{"formula": "GaS", "space_group": "R3m", "property": "electronic permittivity and Born charges", "method": {"name": "HSE06 perturbation theory, with the ions held, on the structure from r²SCAN+rVV10", "program": "dft", "known_error": "In our tests of HSE06 on 19 crystals without moments, the electronic permittivity was typically 2% from the measured one, and at worst 35% too low."}, "notes": ["The indices and the reflectance, at normal incidence, hold well below the gap and above the vibrations, and the polarisability is by Clausius and Mossotti's relation. A single permittivity is a mean over directions, and the single index and the reflectance follow from the mean electronic permittivity. The principal indices are listed lowest first, and the birefringence is their spread.", "Tensors have x along a and y in the plane of a and b, and a Born tensor is that of the atom at its site's listed position, with a row for each direction of the field. An element's sites are numbered in the structure's order.", "The structure's stability wasn't tested in HSE06.", "The remaining notes are on the crystal's structure and ground state.", "The gap in r²SCAN+rVV10 is typically 20 to 30% too narrow, by our tests."], "structure": {"cell": {"a": 3.58, "c": 23.282}, "sites": [["Ga", "3a", 0, 0, 0], ["Ga", "3a", 0, 0, 0.1047], ["S", "3a", 0, 0, 0.2874], ["S", "3a", 0, 0, 0.484]], "relaxed_in": "r²SCAN+rVV10", "starting_structure": "a calculated one from the Alexandria database"}, "values": {"electronic_permittivity": 5.72, "refractive_index": 2.39, "principal_refractive_indices": [2.174, 2.494, 2.494], "birefringence": 0.32, "reflectance_below_the_gap": 0.168, "electronic_polarisability_Å3_per_formula_unit": 6.29, "electronic_permittivity_tensor": [[6.22, 0, 0], [0, 6.22, 0], [0, 0, 4.73]], "born_charges_e": [{"site": "Ga1", "mean": 1.86, "tensor": [[2.3, 0, 0], [0, 2.3, 0], [0, 0, 1.0]]}, {"site": "Ga2", "mean": 1.86, "tensor": [[2.28, 0, 0], [0, 2.28, 0], [0, 0, 1.0]]}, {"site": "S1", "mean": -1.85, "tensor": [[-2.28, 0, 0], [0, -2.28, 0], [0, 0, -0.99]]}, {"site": "S2", "mean": -1.87, "tensor": [[-2.3, 0, 0], [0, -2.3, 0], [0, 0, -1.01]]}]}, "measured": ["Measured on GaS (hexagonal, P63/mmc): electronic permittivity 6.7 (in the basal plane).", "Measured on GaS (beta, hexagonal layered, P63/mmc): electronic permittivity 6.54 (single crystal, in the basal plane, 300 K, refractive index dispersion from transmission and reflection).", "Measured on GaS (hexagonal, P63/mmc): electronic permittivity 5.3 (along c).", "Measured on GaS (P63/mmc): refractive index 2.715 (at 633 nm)."], "ground_state": {"method": "r²SCAN+rVV10", "program": "dft", "energy_above_hull_meV_per_atom": 0, "magnetic_order": "none"}, "notes_on_the_results": {"notes": ["The field's first k-mesh was too coarse, so HSE06's response is from a finer one."]}, "run_times": {"this_property": ["HSE06 single point (4 atoms, 64 k-points): 7 s on 16 vCPUs (AMD EPYC).", "HSE06 DFPT permittivity and Born charges with their ground state, 2 runs (4 atoms): 4.0 min (64 k-points) and 12 min (256 k-points) on 16 vCPUs (AMD EPYC).", "Together these used 4.3 vCPU-hours."]}}